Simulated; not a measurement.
{"formula": "SrLaAu2", "space_group": "Amm2", "property": "Bader charges", "method": {"name": "r²SCAN, with Bader's analysis of the density", "program": "our DFT code", "known_error": "In our tests on over 100 crystals, our DFT code's and VASP's mean charges of an element differed by 0.01 e in the median, and by about 0.3 e at most, in perchlorates, where our DFT code's match a calculation with all the electrons."}, "notes": ["A Bader charge is not an oxidation state: in a salt it's usually smaller, and in an alloy it also counts how the atoms share the space.", "Our own script averages the atoms' charges, and gives any maximum of the density on a bond between two like atoms of a non-metal or metalloid to those atoms.", "Electrons between the atoms, as in an electride, count as an atom's unless the density has a maximum there.", "The values leave out spin–orbit coupling."], "caution": "The crystal's structure or ground state is in some doubt; see the notes after the results.", "values": {"mean_charges_e": {"Sr": 1.35, "La": 1.48, "Au": -1.42}, "mean_basin_volumes_Å3": {"Sr": 19.7, "La": 24.9, "Au": 34.4}}, "structure": {"cell": {"a": 4.868, "b": 4.095, "c": 11.373}, "sites": [["Sr", "2a", 0, 0, 0], ["La", "2b", 0.5, 0, 0.2703], ["Au", "2a", 0, 0, 0.7235], ["Au", "2b", 0.5, 0, 0.5551]], "relaxed_in": "r²SCAN", "starting_structure": "a calculated one from the Alexandria database"}, "ground_state": {"method": "r²SCAN", "program": "our DFT code", "energy_above_hull_meV_per_atom": 23, "magnetic_order": "none"}, "notes_on_the_results": {"notes": ["The remaining notes are on the crystal's structure and ground state.", "Learned potentials relaxed some other structures of this formula and put them higher, and DFT didn't calculate them, so one may still be lower."]}, "run_times": {"this_property": ["Our DFT code, r²SCAN single point with Bader charges (4 atoms, 1,920 k-points): 48 s on 4 vCPUs (AMD EPYC)."]}}